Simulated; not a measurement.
{"property": "core-level binding energies and their shifts (XPS)", "surface": "bare NiAl(110)", "species": "C4F6 (hexafluorobutadiene), after a reaction on the surface. It is split into 2 × F (bonded to the surface's Al) and C4F4 (bonded to the surface's Al and Ni). Within the adsorbate 2 C–F bonds opened.", "structure_from": "r²SCAN+rVV10 in our DFT code relaxed it, after a search with a learned potential. That search was for the whole adsorbate and met this product on the way, so other products may lie lower, and the barrier to it wasn't calculated. In that functional it lies at -4.15 eV from the clean slab and the free adsorbate.", "series": ["Core levels of the products of the adsorption of the fluorocarbons on bare NiAl(110), changing the carbon frame", "Core levels of the products of the adsorption of C4F6 on bare silicides and aluminides, changing the compound"], "slab": "The slab was cut from the bulk crystal, with 4 atomic layers. The lowest 2 are held at the bulk's places. Here its cell has 32 Ni, 32 Al, 6 F and 4 C in all, on 0.92 nm², which makes 1.08 of the added species per nm².", "definition": "A binding energy is the energy that takes one electron out of that atom's core shell, with the other electrons relaxed and the nuclei held, as in the main line of an X-ray photoelectron spectrum (XPS). It counts from the Fermi level. For a shift from a gas, the clean face's work function is added. A shift is this line less the other, so that a positive one is a higher binding energy. Its initial-state part is the change in the depth of the shell's Kohn–Sham level without a hole, and its final-state part is the rest, which is negative where the hole is better screened. Satellites, multiplets and vibrations are left out.", "method": "Plane-wave PAW DFT in VASP 6.6.1, in r²SCAN, RPBE and PBEsol, all on that one structure, with a cutoff of 450 eV, real-space projectors, Gaussian smearing of 0.15 eV, a Γ-centred 3×3 mesh, and the Coulomb kernel cut off across the vacuum. The PAW files are Ni, Al_GW, F and C. Each energy is the difference of two self-consistent total energies, with and without the hole (ΔSCF). The hole is spherical and has no spin, and the rest of the core is frozen. The runs have no spin. The electron goes to the Fermi level. Our own classical correction, for a charge and its mirror image with the calculated dipole, takes out the repulsion of the hole's periodic images. Charges are Bader's, from critic2, and count the hole's own. They're only a rough guide to a shift, since a hole makes its atom's basin swell, and the border between two atoms of one element moves easily. So a species' gain of Bader electrons overstates what the hole draws from the slab, most of all where its atom is bonded to the surface. A bond here is a distance within about 0.4 Å of the sum of two covalent radii.", "scale": "The calculation gives only differences, so each functional is made to match one measured line of each element, which no shift depends on: F 1s at 694.31 eV in HF gas (as given by Beach, 1985); C 1s at 290.84 eV in CH4 gas (as given by Wang and Chong, 2025); Al 2p3/2 at 72.7 eV from the Fermi level in aluminium (as given by Preobrajenski et al., 2021); Ni 2p3/2 at 852.8 eV from the Fermi level in NiAl (as given by Hsu et al., 1988).", "known_errors": "Our lab check was on faces of metals, clean and with atoms or small molecules. r²SCAN missed 19 measured shifts of the substrate's own top atoms by 0.07 eV on average, or 20% of their mean size (RPBE by 0.06 eV and PBEsol by 0.06 eV), and by 0.1 at most, and had the right sign in 15 of the 15 of 0.2 eV or more. It missed 34 binding energies by 0.20 eV on average, or 0.05% (RPBE by 0.26 eV and PBEsol by 0.27 eV), and by 0.7 at most. In a change of those from one species or surface to another it missed by 0.29 eV, or 23% of the changes' mean size. That met our own marks. It had no case like this one, with such a species on this sort of substrate, so these values' errors may be larger. The scale of Al is set in a metallic crystal, and carries over to other materials less well. On such scales r²SCAN's binding energies of gases were off from measurements by -0.1 to +0.1 eV for Sn, -1.2 to -0.3 eV for Ti, -1.1 to -0.3 eV for Cr, +0.3 to +0.4 eV for Fe and +0.2 to +0.9 eV for Co (at most 0.3%), and no other element was tested. A distance between such a line and another element's has that error too, and shifts between like compounds should be surer. On the molecules by which we chose the PAW files, r²SCAN's shifts differed on average from those of all-electron PySCF, whose whole core relaxes, by 0.03 eV for F (3%; 8 molecules; 0.01 eV in the final-state part alone), 0.05 eV for C (1%; 10 molecules; 0.03 eV in the final-state part alone), 0.15 eV for Al (6%; 6 molecules; 0.09 eV in the final-state part alone) and 0.08 eV for Ni (8%; 3 molecules; 0.23 eV in the final-state part alone). In tests on Al, Cu or Ru, a line moved by 0.02 eV on average and 0.07 at most with the holes twice as far apart, at the same coverage (6 holes, in PBEsol); by 0.01 eV on average and 0.02 at most with a finer k-mesh (6 holes, in PBEsol); by 0.04 eV on average and 0.14 at most with a cutoff of 600 eV and exact projectors (6 holes, in r²SCAN). At the top of a tall species the holes' distance moved one by 0.11 eV. No thicker slab of a metal was tested. No shift of a surface species from a free molecule was checked against measurements, and such a one also has the error of the face's vacuum level. The lines are for this coverage, and include the field of the species in the other cells. In three PBEsol tests outside metals, a quarter of the coverage moved a line by 0.14 to 0.37 eV, or 14 to 27% of the species' change to the vacuum level. A line also depends on its structure: bonds 0.02 Å shorter moved one molecule's Hf 4f by 0.22 eV.", "substrate": {"about": "Its own lines are of a hole in a supercell of 128 atoms of the bulk crystal, at the slab's calculated lattice. The scales' crystals have lattices of their own, so even a pure metal's line can differ a little from the one that sets its scale.", "binding_energy_eV": {"Ni 2p3/2": {"r²SCAN": 852.87, "RPBE": 852.87, "PBEsol": 852.87}, "Al 2p3/2": {"r²SCAN": 72.42, "RPBE": 72.48, "PBEsol": 72.46}}, "clean_face's_work_function_eV": {"r²SCAN": 4.83, "RPBE": 4.62, "PBEsol": 4.81}, "work_function_with_the_species_in_r²SCAN_eV": 5.38}, "lines": [{"line": "F 1s", "atom": "F1", "which_is": "F, bonded to 2 Al of the surface", "atoms_like_it_with_itself": 1, "bond_lengths_ang": {"surface Al": [1.87, 1.93]}, "height_over_the_clean_face's_outermost_heavy_atom_ang": 1.4, "binding_energy_eV": {"r²SCAN": 684.94, "RPBE": 684.86, "PBEsol": 684.96}, "shifts": [{"from": "free C4F6's F bonded to C (the mean of 4 such atoms, at 694.78 eV in r²SCAN)", "eV": {"r²SCAN": -5.01, "RPBE": -5.09, "PBEsol": -4.99}, "initial-state_part_in_r²SCAN_eV": -1.53, "final-state_part_in_r²SCAN_eV": -3.48}], "in_r²SCAN": {"bader_charge_without_and_with_the_hole_e": [-0.93, -0.16], "species'_gain_of_bader_electrons_with_the_hole": 0.32, "correction_for_the_hole's_images_already_included_eV": -0.01}}, {"line": "C 1s", "atom": "C2", "which_is": "C in C4F4, bonded to F and C, and to Ni and Al of the surface", "atoms_like_it_with_itself": 1, "bond_lengths_ang": {"F": [1.37], "C": [1.38], "surface Ni": [1.91], "surface Al": [2.25]}, "height_over_the_clean_face's_outermost_heavy_atom_ang": 1.6, "binding_energy_eV": {"r²SCAN": 285.53, "RPBE": 285.48, "PBEsol": 285.66}, "shifts": [{"from": "free C4F6's C bonded to 2 F and C", "eV": {"r²SCAN": -5.74, "RPBE": -5.62, "PBEsol": -5.5}, "initial-state_part_in_r²SCAN_eV": -2.44, "final-state_part_in_r²SCAN_eV": -3.3}], "in_r²SCAN": {"bader_charge_without_and_with_the_hole_e": [0.24, -0.6], "species'_gain_of_bader_electrons_with_the_hole": 0.79, "correction_for_the_hole's_images_already_included_eV": -0.01}}, {"line": "F 1s", "atom": "F3", "which_is": "F, bonded to Al of the surface", "atoms_like_it_with_itself": 1, "bond_lengths_ang": {"surface Al": [1.68]}, "height_over_the_clean_face's_outermost_heavy_atom_ang": 1.9, "binding_energy_eV": {"r²SCAN": 683.28, "RPBE": 683.31, "PBEsol": 683.37}, "shifts": [{"from": "free C4F6's F bonded to C (the mean of 4 such atoms, at 694.78 eV in r²SCAN)", "eV": {"r²SCAN": -6.68, "RPBE": -6.65, "PBEsol": -6.58}, "initial-state_part_in_r²SCAN_eV": -3.79, "final-state_part_in_r²SCAN_eV": -2.89}], "in_r²SCAN": {"bader_charge_without_and_with_the_hole_e": [-0.86, -0.07], "species'_gain_of_bader_electrons_with_the_hole": 0.31, "correction_for_the_hole's_images_already_included_eV": -0.03}}, {"line": "C 1s", "atom": "C4", "which_is": "C in C4F4, bonded to 2 C, and to Ni and Al of the surface", "atoms_like_it_with_itself": 1, "bond_lengths_ang": {"C": [1.35, 1.46], "surface Ni": [2.03], "surface Al": [2.22]}, "height_over_the_clean_face's_outermost_heavy_atom_ang": 1.7, "binding_energy_eV": {"r²SCAN": 284.16, "RPBE": 284.15, "PBEsol": 284.32}, "shifts": [{"from": "free C4F6's C bonded to 2 C and F", "eV": {"r²SCAN": -5.18, "RPBE": -5.08, "PBEsol": -4.96}, "initial-state_part_in_r²SCAN_eV": -2.01, "final-state_part_in_r²SCAN_eV": -3.17}], "in_r²SCAN": {"bader_charge_without_and_with_the_hole_e": [-0.2, -1.29], "species'_gain_of_bader_electrons_with_the_hole": 0.7, "correction_for_the_hole's_images_already_included_eV": -0.02}}, {"line": "F 1s", "atom": "F5", "which_is": "F in C4F4, bonded to C", "atoms_like_it_with_itself": 2, "bond_lengths_ang": {"C": [1.37]}, "height_over_the_clean_face's_outermost_heavy_atom_ang": 2.3, "binding_energy_eV": {"r²SCAN": 685.62, "RPBE": 685.62, "PBEsol": 685.7}, "shifts": [{"from": "free C4F6's F bonded to C (the weighted mean of 6 such atoms, at 694.24 eV in r²SCAN, which lie from 693.71 to 694.79)", "eV": {"r²SCAN": -3.8, "RPBE": -3.81, "PBEsol": -3.72}, "initial-state_part_in_r²SCAN_eV": -0.89, "final-state_part_in_r²SCAN_eV": -2.91}], "in_r²SCAN": {"bader_charge_without_and_with_the_hole_e": [-0.67, 0.0], "species'_gain_of_bader_electrons_with_the_hole": 0.61, "range_of_the_like_atoms'_initial-state_shifts_from_this_one_eV": [0.0, 0.31], "correction_for_the_hole's_images_already_included_eV": -0.03}}, {"line": "F 1s", "atom": "F6", "which_is": "F in C4F4, bonded to C", "atoms_like_it_with_itself": 2, "bond_lengths_ang": {"C": [1.31]}, "height_over_the_clean_face's_outermost_heavy_atom_ang": 3.9, "binding_energy_eV": {"r²SCAN": 687.43, "RPBE": 687.4, "PBEsol": 687.46}, "shifts": [{"from": "free C4F6's F bonded to C (the mean of 4 such atoms, at 694.78 eV in r²SCAN)", "eV": {"r²SCAN": -2.52, "RPBE": -2.56, "PBEsol": -2.49}, "initial-state_part_in_r²SCAN_eV": -0.15, "final-state_part_in_r²SCAN_eV": -2.37}], "in_r²SCAN": {"bader_charge_without_and_with_the_hole_e": [-0.64, 0.05], "species'_gain_of_bader_electrons_with_the_hole": 0.67, "range_of_the_like_atoms'_initial-state_shifts_from_this_one_eV": [0.0, 0.22], "correction_for_the_hole's_images_already_included_eV": -0.15}}, {"line": "C 1s", "atom": "C7", "which_is": "C in C4F4, bonded to F and 2 C", "atoms_like_it_with_itself": 1, "bond_lengths_ang": {"F": [1.34], "C": [1.38, 1.46]}, "height_over_the_clean_face's_outermost_heavy_atom_ang": 2.2, "binding_energy_eV": {"r²SCAN": 286.05, "RPBE": 285.96, "PBEsol": 286.12}, "shifts": [{"from": "free C4F6's C bonded to 2 C and F", "eV": {"r²SCAN": -3.29, "RPBE": -3.27, "PBEsol": -3.17}, "initial-state_part_in_r²SCAN_eV": 0.12, "final-state_part_in_r²SCAN_eV": -3.41}], "in_r²SCAN": {"bader_charge_without_and_with_the_hole_e": [0.33, -0.63], "species'_gain_of_bader_electrons_with_the_hole": 0.81, "correction_for_the_hole's_images_already_included_eV": -0.01}}, {"line": "C 1s", "atom": "C8", "which_is": "C in C4F4, bonded to 2 F and C", "atoms_like_it_with_itself": 1, "bond_lengths_ang": {"F": [1.31, 1.31], "C": [1.35]}, "height_over_the_clean_face's_outermost_heavy_atom_ang": 2.7, "binding_energy_eV": {"r²SCAN": 287.99, "RPBE": 287.81, "PBEsol": 287.96}, "shifts": [{"from": "free C4F6's C bonded to 2 F and C", "eV": {"r²SCAN": -3.28, "RPBE": -3.29, "PBEsol": -3.19}, "initial-state_part_in_r²SCAN_eV": 0.2, "final-state_part_in_r²SCAN_eV": -3.48}], "in_r²SCAN": {"bader_charge_without_and_with_the_hole_e": [1.06, 0.24], "species'_gain_of_bader_electrons_with_the_hole": 0.86, "correction_for_the_hole's_images_already_included_eV": -0.01}}, {"line": "Al 2p3/2", "atom": "Al9", "which_is": "surface Al bonded to 6 Ni and 3 Al, and to F and C of the species", "atoms_like_it_with_itself": 1, "bond_lengths_ang": {"Ni": [2.47, 2.51, 2.54, 2.58, 2.59, 2.67], "Al": [2.79, 2.97, 2.99], "species F": [1.93], "species C": [2.22]}, "height_over_the_clean_face's_outermost_heavy_atom_ang": 0.1, "binding_energy_eV": {"r²SCAN": 73.39, "RPBE": 73.39, "PBEsol": 73.34}, "shifts": [{"from": "the substrate's own line", "eV": {"r²SCAN": 0.97, "RPBE": 0.91, "PBEsol": 0.88}, "initial-state_part_in_r²SCAN_eV": 0.96, "final-state_part_in_r²SCAN_eV": 0.01}], "in_r²SCAN": {"bader_charge_without_and_with_the_hole_e": [1.96, 0.8], "correction_for_the_hole's_images_already_included_eV": 0.0}}, {"line": "Ni 2p3/2", "atom": "Ni10", "which_is": "surface Ni bonded to 6 Al and 4 Ni, and to C of the species", "atoms_like_it_with_itself": 2, "bond_lengths_ang": {"Al": [2.45, 2.47, 2.48, 2.49, 2.5, 2.52], "Ni": [2.79, 2.88, 2.92, 2.97], "species C": [2.03]}, "height_over_the_clean_face's_outermost_heavy_atom_ang": -0.1, "binding_energy_eV": {"r²SCAN": 852.8, "RPBE": 852.79, "PBEsol": 852.79}, "shifts": [{"from": "the substrate's own line", "eV": {"r²SCAN": -0.07, "RPBE": -0.08, "PBEsol": -0.08}, "initial-state_part_in_r²SCAN_eV": 0.07, "final-state_part_in_r²SCAN_eV": -0.14}], "in_r²SCAN": {"bader_charge_without_and_with_the_hole_e": [-1.25, -0.52], "range_of_the_like_atoms'_initial-state_shifts_from_this_one_eV": [0.0, 0.21], "correction_for_the_hole's_images_already_included_eV": 0.0}}, {"line": "Al 2p3/2", "atom": "Al11", "which_is": "surface Al bonded to 6 Ni and 2 Al, and to F of the species", "atoms_like_it_with_itself": 1, "bond_lengths_ang": {"Ni": [2.51, 2.53, 2.53, 2.59, 2.66, 2.73], "Al": [2.86, 2.95], "species F": [1.68]}, "height_over_the_clean_face's_outermost_heavy_atom_ang": 0.3, "binding_energy_eV": {"r²SCAN": 72.6, "RPBE": 72.66, "PBEsol": 72.62}, "shifts": [{"from": "the substrate's own line", "eV": {"r²SCAN": 0.18, "RPBE": 0.18, "PBEsol": 0.16}, "initial-state_part_in_r²SCAN_eV": 0.04, "final-state_part_in_r²SCAN_eV": 0.14}], "in_r²SCAN": {"bader_charge_without_and_with_the_hole_e": [1.93, 0.74], "correction_for_the_hole's_images_already_included_eV": 0.0}}, {"line": "Al 2p3/2", "atom": "Al12", "which_is": "surface Al bonded to 6 Ni and 2 Al, and to F of the species", "atoms_like_it_with_itself": 1, "bond_lengths_ang": {"Ni": [2.46, 2.48, 2.55, 2.56, 2.56, 2.63], "Al": [2.77, 2.79], "species F": [1.87]}, "height_over_the_clean_face's_outermost_heavy_atom_ang": 0.1, "binding_energy_eV": {"r²SCAN": 72.85, "RPBE": 72.88, "PBEsol": 72.86}, "shifts": [{"from": "the substrate's own line", "eV": {"r²SCAN": 0.42, "RPBE": 0.4, "PBEsol": 0.41}, "initial-state_part_in_r²SCAN_eV": 0.53, "final-state_part_in_r²SCAN_eV": -0.11}], "in_r²SCAN": {"bader_charge_without_and_with_the_hole_e": [1.78, 0.41], "correction_for_the_hole's_images_already_included_eV": 0.0}}, {"line": "Al 2p3/2", "atom": "Al13", "which_is": "surface Al bonded to 6 Ni and 3 Al, and to C of the species", "atoms_like_it_with_itself": 1, "bond_lengths_ang": {"Ni": [2.43, 2.46, 2.48, 2.5, 2.52, 2.54], "Al": [2.79, 2.85, 2.89], "species C": [2.25]}, "height_over_the_clean_face's_outermost_heavy_atom_ang": -0.1, "binding_energy_eV": {"r²SCAN": 72.68, "RPBE": 72.72, "PBEsol": 72.71}, "shifts": [{"from": "the substrate's own line", "eV": {"r²SCAN": 0.26, "RPBE": 0.25, "PBEsol": 0.25}, "initial-state_part_in_r²SCAN_eV": 0.4, "final-state_part_in_r²SCAN_eV": -0.14}], "in_r²SCAN": {"bader_charge_without_and_with_the_hole_e": [1.77, 0.3], "correction_for_the_hole's_images_already_included_eV": 0.0}}], "agreement_of_the_functionals": {"shifts_whose_sign_they_agree_on": 12, "shifts_whose_sign_they_disagree_on": 0, "other_shifts_within_0.1_eV_of_zero_in_one_or_more": 1, "their_mean_span": "0.09 eV, or 3% of the shifts' mean size"}, "clean_face's_top_atoms'_binding_energies_in_r²SCAN_eV": ["Al bonded to 6 Ni and 4 Al, 0.0 Å deep: 72.25", "Ni bonded to 6 Al and 4 Ni, 0.2 Å deep: 852.50", "Al bonded to 8 Ni and 6 Al, 2.1 Å deep: 72.27", "Ni bonded to 8 Al and 6 Ni, 2.1 Å deep: 852.83"], "structure": {"about": "In Å, with z along the outward normal. The atoms with lines are numbered, and the rest of the species and the slab's nearest atoms follow.", "cell_ang": [[11.43, 0.0, 0.0], [-5.715, 8.082, 0.0], [0.0, 0.0, 21.0]], "atoms": ["F1 0.00 0.00 0.00", "C2 3.61 1.11 0.17", "F3 1.40 3.74 0.54", "C4 2.61 -1.18 0.31", "F5 4.39 1.97 0.91", "F6 1.88 -1.43 2.55", "C7 3.48 -0.11 0.79", "C8 1.89 -1.78 1.29", "Al9 1.44 -0.15 -1.27", "Ni10 2.93 -2.12 -1.46", "Al11 1.58 3.88 -1.13", "Al12 -1.35 -0.16 -1.29", "Al13 4.52 -0.17 -1.45", "F 4.15 -0.32 1.93", "F 1.06 -2.78 1.12", "Ni 3.03 1.78 -1.52", "Ni 5.89 -2.17 -1.63", "Al 1.56 -2.15 -3.49", "Ni -2.70 -2.18 -1.62", "Ni 5.87 -0.14 -3.53", "Ni -2.73 1.87 -1.61", "Al 4.36 -4.14 -1.40", "Al 4.40 -2.16 -3.48", "Ni 5.95 1.88 -1.67", "Al 1.56 -4.20 -1.44", "Ni 0.01 1.97 -1.68", "Ni 0.09 -0.17 -3.41", "Ni 2.97 -0.16 -3.46", "Ni 0.03 -2.26 -1.71", "Ni -2.73 -0.15 -3.53", "Ni 2.93 3.82 -3.42", "Ni 0.14 3.91 -3.45", "Al -4.11 -0.17 -1.36", "Al 4.42 3.86 -1.44", "Ni 2.98 -4.15 -3.51", "Al 4.41 1.86 -3.51", "Al 1.54 1.84 -3.47", "Al -1.33 1.88 -3.54", "Al -1.34 -2.20 -3.55"]}, "run_times": ["the ground state of a slab in VASP, in PBEsol and then RPBE and then r²SCAN (74 atoms): 2,127 s on 16 vCPUs (AMD EPYC).", "a core hole of a slab in VASP, in PBEsol and then RPBE and then r²SCAN, 13 runs (74 atoms): 664 to 1,455 s each on 16 vCPUs (AMD EPYC, Intel Xeon)."]}